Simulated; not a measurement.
{"formula": "Na6OSI2", "space_group": "Fm-3m", "property": "spin–orbit splittings at the band edges", "method": {"name": "r²SCAN with spin–orbit coupling", "program": "dft", "known_error": "In our tests on 11 semiconductors with no atom heavier than tellurium, r²SCAN's split-off energies were typically 5% under the measured ones (in Carrier and Wei, arXiv:cond-mat/0403409), while its gaps are usually too narrow, and its spin splittings have had only one test against measurement (Sakano et al., arXiv:1205.3005)."}, "notes": ["The bands, and so the gap, were made self-consistent with spin–orbit coupling, with no atom moved.", "The crystal has an inversion, which with time reversal keeps every level twofold, so no band's spins are split.", "The remaining notes are on the crystal's structure and ground state.", "The gap in r²SCAN is typically 20 to 30% too narrow, by our tests."], "values": {"r²SCAN_gap_without_the_coupling_eV": 2.95, "r²SCAN_gap_with_the_coupling_eV": 2.9, "valence_top_at": "Γ", "conduction_bottom_at": "Γ", "valence_split_off_energy_eV": 0.16, "valence_spin_splitting_meV": 0, "valence_spin_splitting_coefficient_α_eV_Å": 0, "conduction_spin_splitting_meV": 0, "conduction_spin_splitting_coefficient_α_eV_Å": 0}, "structure": {"cell": {"a": 9.909}, "sites": [["Na", "24e", 0.2309, 0, 0], ["O", "4a", 0, 0, 0], ["S", "4b", 0.5, 0.5, 0.5], ["I", "8c", 0.25, 0.25, 0.25]], "relaxed_in": "r²SCAN", "starting_structure": "a calculated one from the Open Quantum Materials Database"}, "ground_state": {"method": "r²SCAN", "program": "dft", "energy_above_hull_meV_per_atom": 25, "magnetic_order": "none"}, "notes_on_the_results": {"notes": ["Without the coupling, the valence edge at Γ is a threefold level. With it, the edge there is fourfold, counting spins, and a twofold level lies 156 meV lower, which is the split-off energy.", "Without the coupling, the conduction edge isn't a threefold level that lies clear of the other bands, so it gets no split-off energy."]}, "run_times": {"this_property": ["r²SCAN+SOC single point with band energies (10 atoms, 4×4×4 k-mesh, with a search for the band edges over many further k-points): 6 s on 16 vCPUs (Intel Xeon)."]}}